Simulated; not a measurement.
{"formula": "EuS", "space_group": "Fm-3m", "property": "a structure, formation energy and energy above competing phases from up to four learned potentials", "method": {"name": "a look by learned potentials, starting from the crystal as relaxed in r²SCAN+rVV10", "program": "UPET 0.3.1; MACE 0.3.16; ASE 3.30", "run_in": "the learned potential PET-OMATPES", "as_run": ["Learned potentials relaxed the crystal again, with its symmetry kept, so the structure and all values here come from their relaxations and not from DFT's. They give no moments and no gap. This is PET-OMATPES's structure."], "in_general": "Up to four learned potentials, and not DFT, relax the crystal, its elements and its likeliest competing phases: PET-MAD 1.6 and PET-OMATPES, which learned r²SCAN, and PET-OMat and MACE-MPA-0, which learned PBE. The first that suits it gives the values. None has dispersion or tells magnetic orders apart. For nine in ten dense, nonmagnetic crystals, volume was within 1% of r²SCAN's, and energy above competing phases within 25 meV per atom. ASE relaxes each structure, and our own scripts compare their energies. A gas is taken as a solid, with a fixed correction to r²SCAN's gas in the potentials that learned that functional.", "caveats": ["In our tests against r²SCAN, PET-OMATPES's formation energies were typically 0.1 eV too low for each Eu (with a scatter of 0.05).", "The ground state's runs didn't search the filling of the open d or f shell, so a state of lower energy, perhaps with a gap, may have been missed."]}, "notes": ["potential | learned from | space group | volume (Å³ per atom) | formation energy (eV per atom) | height above the lowest mixture (meV per atom)", "PET-MAD is left out, since it didn't learn Eu soundly.", "In our tests against r²SCAN, PET-OMATPES's formation energies were typically 0.1 eV too low for each Eu (with a scatter of 0.05).", "Fixed settings of the potentials' relaxations of a crystal and its competing phases, unless a run says otherwise: BFGS moves the atoms and the cell together, in steps of up to 0.15 Å, until the forces are under 0.003 eV/Å or ten energies in a row lie within 0.04 meV per atom. It stops after 300 steps, or fewer in a cell of over 20 atoms, and has then settled only if its energy moved by under 2 meV per atom in the last fifth of those steps."], "structure": {"cell": {"a": 5.835}, "sites": [["Eu", "4a", 0, 0, 0], ["S", "4b", 0.5, 0.5, 0.5]], "relaxed_in": "r²SCAN+rVV10", "starting_structure": "a measured one from the Crystallography Open Database"}, "values": {"volume_in_a_learned_potential_at_its_own_relaxed_structure_in_Å³_per_atom": 25.13, "formation_energy_in_a_learned_potential_at_its_own_relaxed_structures_in_eV_per_atom": -2.479, "energy_above_competing_phases_in_a_learned_potential_at_its_own_relaxed_structures_in_meV_per_atom": -537}, "notes_on_the_results": {"notes": ["Learned potentials relaxed the crystal again, with its symmetry kept, so the structure and all values here come from their relaxations and not from DFT's. They give no moments and no gap. This is PET-OMATPES's structure.", "Relaxed EuS: space group Fm-3m, 2 atoms in the primitive cell, 25.13 Å³ per atom, 6.08 g/cm³", "{\"group\": \"Fm-3m\", \"cell\": {\"a\": 5.858}, \"sites\": [[\"Eu\", \"4a\", 0, 0, 0], [\"S\", \"4b\", 0.5, 0.5, 0.5]]}", "Neighbours: Eu has 6 S at 2.93 Å [EuS₆ octahedron]. S has 6 Eu at 2.93 Å.", "PET-OMATPES | r²SCAN | Fm-3m | 25.13 | −2.479 | −537", "PET-OMat | PBE | Fm-3m | 25.28 | −2.170 | −494", "MACE-MPA-0 | PBE | Fm-3m | 25.12 | −2.159 | −527", "Each potential's energies are on its own scale. It relaxed the elements too, and the listed phases that were likeliest to compete: 2 compounds of other formulas. In PET-OMATPES the energy above these competing phases is −537 meV per atom, which is the height above the mixture.", "In each potential, the lowest mixture is 88% Eu₃S₄ (from the Materials Project, space group I-43d) and 12% elemental Eu (space group Im-3m), by atoms.", "Relaxing the crystal took 2 steps in PET-OMATPES (from PET-OMat's result), 2 steps in PET-OMat and 2 steps in MACE-MPA-0."]}, "run_times": {"this_calculation": ["The learned potentials MACE-MPA-0, PET-OMat and PET-OMATPES, relaxation in each, 6 runs: from 14 s (1 atom) to 29 s (28 atoms) on 4 vCPUs (AMD EPYC), summing to 1.8 min.", "The learned potentials MACE-MPA-0, PET-MAD, PET-OMat and PET-OMATPES, relaxation in each (32 atoms): 1.9 min on 4 vCPUs (AMD EPYC).", "Together these used 15 vCPU-minutes."]}}